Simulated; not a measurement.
{"formula": "BaClF", "space_group": "P4/nmm", "property": "relaxed structure and ground state", "method": {"name": "LAK", "program": "VASP 6.6.1", "in_general": "The crystal is relaxed with density functional theory in VASP, a plane-wave PAW code, using LAK, a meta-GGA functional, with spin. DFT starts from a learned potential's guess (PET-MAD or PET-OMat) where that lies near the starting structure, and from the starting structure too where the guess goes far. A few collinear magnetic orders are tried wherever a moment survives, and the relaxation keeps the starting symmetry unless such an order lowers it. All this is at 0 K, for perfectly ordered crystals, without zero-point energy, spin–orbit coupling, a Hubbard U or long-range dispersion forces. VASP gives the energies, forces and stresses, and our own optimiser moves the atoms and the cell, with the stress corrected for the finite cutoff."}, "values": {"volume_Å3_per_atom": 23.8, "density_g_per_cm3": 4.46, "formation_energy_eV_per_atom": -3.737, "band_gap_eV": 6.01, "least_direct_gap_eV": 6.01, "magnetic_order": "none"}, "structure": {"origin_choice": 2, "cell": {"a": 4.431, "c": 7.273}, "sites": [["Ba", "2c", 0.25, 0.25, 0.2045], ["Cl", "2c", 0.25, 0.25, 0.6493], ["F", "2a", 0.75, 0.25, 0]], "relaxed_in": "LAK", "starting_structure": "a measured one from the Crystallography Open Database", "before_relaxation": {"space_group": "P4/nmm", "origin_choice": 2, "cell": {"a": 4.394, "c": 7.225}, "sites": [["Ba", "2c", 0.25, 0.25, 0.2049], ["Cl", "2c", 0.25, 0.25, 0.6472], ["F", "2a", 0.75, 0.25, 0]]}}, "measured": ["Measured at an unlisted temperature: a = 4.394 Å and c = 7.225 Å (Sauvage, Acta Crystallographica B, 1974; COD 9013891). The relaxed volume is 2.4% larger. In the measured cell, the relaxed fractional coordinates put every atom within 0.02 Å of its measured place."], "notes_on_the_results": {"notes": ["Relaxed BaClF: space group P4/nmm, 6 atoms in the primitive cell, 23.80 Å³ per atom, 4.46 g/cm³", "Neighbours: Ba has 4 F at 2.67 Å and 5 Cl (1 at 3.23 and 4 at 3.31 Å) [1 more Cl at 4.04 Å]. Cl has 5 Ba (1 at 3.23 and 4 at 3.31 Å). F has 4 Ba at 2.67 Å.", "Formation energy: −3.737 eV per atom, from bcc Ba (space group Im-3m), Cl₂ molecules and F₂ molecules.", "Magnetism: no moments survive from a start with parallel spins.", "Band gap (LAK): 6.01 eV, direct, at Γ."]}, "run_times": {"this_calculation": ["VASP, LAK single point, 2 runs (6 atoms): 67 s (36 k-points, spin-polarised, light settings) and 1.9 min (128 k-points) on 4 vCPUs (AMD EPYC).", "The learned potential PET-OMat, finite-difference Hessian to precondition DFT's relaxation (6 atoms): 16 s on 4 vCPUs (AMD EPYC).", "VASP, LAK relaxation (6 atoms, 36 k-points, 3 steps): 3.4 min on 4 vCPUs (AMD EPYC).", "VASP, LAK single point with band energies (6 atoms, 64 k-points, bands at 66 k-points): 5.1 min on 4 vCPUs (AMD EPYC).", "Together these used 47 vCPU-minutes."]}}